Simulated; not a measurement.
{"formula": "MnH2P2O7", "space_group": "C2/c", "property": "lattice thermal conductivity", "of": {"temperature_K": 300}, "method": {"name": "the phonons' Boltzmann equation with three-phonon, four-phonon and isotope scattering but none by spins, and wave-like tunnelling between branches, on forces from r²SCAN+U", "program": "The DFT code, phono3py 4.13 and FourPhonon 1.3, with our own scripts for the force constants", "known_error": "In our test of r²SCAN near 300 K on 44 crystals that are bonded in three dimensions, it lay typically 13% above single crystals' measured values and 50% above polycrystals', and one in ten was off by a factor of 2. None of those was a metal or a magnet, or held hydrogen."}, "notes": ["The crystal is taken as perfectly ordered, and any mixing of its elements on one kind of site, as in a solid solution, would usually lower the conductivity, and greatly if their masses differ widely.", "The conductivity is a mean over directions, for the perfect lattice as it is at 0 K, whether or not that survives to this temperature.", "The force constants were fitted to the forces in 36 randomly displaced supercells, with Born charges found by perturbation theory with PBEsol+U, on the crystal as relaxed in that, with a U of 3.9 eV on Mn.", "The forces are those of the antiferromagnetic state that was calculated, at 0 K. Heat that the spins carry is left out, and so is their scattering of phonons. That scattering would lower the lattice's part, above all where the spins are disordered. In our test at 300 K, MnF₂, MnO and MnTe, and NiO and Fe₂O₃ with a U, came out at 0.7 to 1.4 times their measured conductivities, but Cr₂O₃ at 3.4 times.", "The strongest bonds set the cubic forces' share, which says little of a loosely held atom.", "The carriers' medians are weighted by the heat that each mode carries, and that of the free path needn't be the product of the other two. These medians follow whichever modes still carry the heat, so more scattering can raise them.", "Branches are counted from the lowest at each wavevector.", "The phonons' mesh has 250 wavevectors, and a listed mode's share of the heat is that of all its equivalent wavevectors together. The modes nearest Γ also stand for the longer waves that the mesh misses, so their shares, and those of the lowest frequencies, depend on the mesh. The four-phonon rates are sampled at random, so the lifetime and share of a mode that is scattered mostly that way can be far off.", "Tunnelling between branches is in the conductivity, and is left out of the shares of the heat and of the medians.", "Hydrogen's zero-point motion is large, and its effect on the force constants is left out. In our test, r²SCAN gave LiH 1.5 times its measured conductivity, and NaH 3 times a pressed pellet's.", "An element's sites are numbered in the order in which the structure lists them.", "The heat capacity and the diffusivity too are the vibrations' alone.", "Wavevectors q are in the reciprocal axes of the conventional cell.", "The remaining notes are on the crystal's structure and ground state.", "In our tests on oxides of divalent Mn or Ni, the gap in r²SCAN with a U was mostly too narrow, by up to 1.8 eV.", "r²SCAN+U can choose the wrong magnetic order, or give one to a crystal that really has none."], "values": {"conductivity_W_per_m_K": 2.7, "conductivity_by_axis_W_per_m_K": {"a": 3.2, "b": 2.7, "c": 2.5}, "principal_conductivities_W_per_m_K": [1.8, 2.7, 3.5], "isotopically_pure_conductivity_W_per_m_K": 2.7, "conductivity_in_100_nm_grains_W_per_m_K": 2.2, "conductivity_by_axis_within_one_100_nm_grain_W_per_m_K": {"a": 2.6, "b": 2.3, "c": 2.0}, "frequency_below_which_heat_is_carried_in_100_nm_grains_cm-1": {"50%": 69, "90%": 201}, "percent_of_heat_by_the_lowest_three_branches_in_100_nm_grains": 67, "lattice_thermal_diffusivity_mm2_per_s": 1.2, "isochoric_heat_capacity_MJ_per_m3_K": 2.18, "heat_carriers": {"median_free_path_nm": 18, "median_speed_km_per_s": 2.9, "median_lifetime_ps": 5.3, "percent_of_heat_capacity_that_carries_half_the_heat": 0.92}, "frequency_below_which_heat_is_carried_cm-1": {"50%": 61, "90%": 178}, "percent_of_heat_by_frequency_cm-1": {"0 to 50": 34, "50 to 100": 44, "100 to 150": 10, "150 to 200": 4, "200 to 250": 3, "250 to 300": 1, "over 300": 4}, "percent_of_heat_by_branch": {"1": 28, "2": 24, "3": 22, "4": 4, "5": 3, "6": 2, "7 to 72": 17}, "modes_that_carry_the_most_heat": [{"branch": 3, "at": "q = (1/5, 0, 0)", "equivalent_wavevectors": 2, "frequency_cm-1": 59, "speed_km_per_s": 6.7, "lifetime_ps": 7.5, "percent_of_heat": 3.9}, {"branch": 1, "at": "q = (0, 1/5, 0)", "equivalent_wavevectors": 2, "frequency_cm-1": 27, "speed_km_per_s": 3.1, "lifetime_ps": 38, "percent_of_heat": 3.8}, {"branch": 3, "at": "q = (0, 0, 1/5)", "equivalent_wavevectors": 2, "frequency_cm-1": 36, "speed_km_per_s": 5.0, "lifetime_ps": 19, "percent_of_heat": 3.8}, {"branch": 2, "at": "q = (0, 1/5, 1/5)", "equivalent_wavevectors": 4, "frequency_cm-1": 39, "speed_km_per_s": 4.2, "lifetime_ps": 9.1, "percent_of_heat": 2.7}, {"branch": 3, "at": "q = (0, 1/5, 0)", "equivalent_wavevectors": 2, "frequency_cm-1": 52, "speed_km_per_s": 5.7, "lifetime_ps": 7.7, "percent_of_heat": 2.6}, {"branch": 2, "at": "q = (1/5, 0, −1/5)", "equivalent_wavevectors": 2, "frequency_cm-1": 35, "speed_km_per_s": 3.1, "lifetime_ps": 23, "percent_of_heat": 2.2}, {"branch": 1, "at": "q = (1/5, 0, −1/5)", "equivalent_wavevectors": 2, "frequency_cm-1": 28, "speed_km_per_s": 2.5, "lifetime_ps": 35, "percent_of_heat": 2.2}, {"branch": 1, "at": "q = (0, 1/5, 1/5)", "equivalent_wavevectors": 4, "frequency_cm-1": 34, "speed_km_per_s": 3.0, "lifetime_ps": 14, "percent_of_heat": 2.0}], "heat_capacity_weighted_anharmonic_linewidth_percent_of_frequency": 2.8, "cubic_forces_at_classical_thermal_displacements_percent_of_harmonic": 14, "four_phonon_percent_of_heat_carrying_phonons_scattering": 16, "tunnelling_percent_of_conductivity": 14}, "structure": {"cell": {"a": 7.107, "b": 7.893, "c": 9.412, "beta": 101.03}, "sites": [["Mn", "4a", 0, 0, 0], ["H", "8f", 0.2016, 0.2947, 0.1417], ["P", "8f", 0.1686, 0.3774, 0.687], ["O", "4e", 0, 0.5303, 0.25], ["O", "8f", 0.0935, 0.2246, 0.6033], ["O", "8f", 0.1807, 0.1745, 0.1725], ["O", "8f", 0.2439, 0.0158, 0.8889]], "relaxed_in": "r²SCAN+U (U = 1.7 eV on Mn)", "starting_structure": "a calculated one from the Materials Project"}, "ground_state": {"method": "r²SCAN+U", "program": "dft", "energy_above_hull_meV_per_atom": 0, "magnetic_order": "antiferromagnetic"}, "notes_on_the_results": {"notes": ["The direction of the lowest principal value lies 27° from the normal to a and b.", "The conductivity would be 22% higher without four-phonon scattering, and 1% higher in the relaxation-time approximation.", "Our own correction for the longest sound waves, which phono3py's mesh samples poorly, gives 15% of the conductivity.", "The grains' walls are taken to scatter every phonon. The conductivity in grains includes 0.39 W/(m K) of tunnelling, which was calculated again with the walls' scattering added to the modes' widths. The values by axis within one grain include tunnelling.", "Tunnelling isn't calculated again for the mean values without four-phonon scattering and with one isotope of each element, but is held at 0.39 W/(m K).", "By the fitted force constants, the lowest optical mode at Γ is 99 cm⁻¹, moving the atoms mostly along a, with 67% of its kinetic energy on O (28% on O3 and 17% on O1) and 32% on P; and the lowest mode of the waves that double the cell, at q = (0, 0, 1/2), is 56 cm⁻¹, with 54% of its kinetic energy on O (15% on O3 and 15% on O4), 29% on P and 16% on Mn. A mode can be low because its atoms are heavy, so these shares needn't show which atom is held most loosely.", "A separate calculation of its harmonic spectrum, by frozen waves, found no imaginary mode at its own wavevectors."]}, "run_times": {"this_property": ["Drawing of randomly displaced supercells: 7 s on 4 vCPUs (Intel Xeon).", "r²SCAN+U single point, 40 runs (spin-polarised): from 11 s (144 atoms, 2 k-points) to 3.6 min (240 atoms, 6 k-points) on 16 vCPUs, summing to 30 min.", "PBEsol+U single point, 2 runs (48 atoms, spin-polarised): 13 s (72 k-points) and 16 s (24 k-points) on 16 vCPUs (AMD EPYC).", "PBEsol+U relaxation (48 atoms, 24 k-points, spin-polarised, 10 steps): 28 s on 16 vCPUs (AMD EPYC).", "PBEsol+U single point with band energies, 3 runs (48 atoms, 72 k-points, spin-polarised): from 15 s (bands at 10 k-points) to 60 s (bands at 35 k-points) on 16 vCPUs, summing to 2.2 min.", "PBEsol+U DFPT permittivity and Born charges with their ground state (48 atoms, 24 k-points, further k-points of its own for the field's response, spin-polarised): 62 s on 16 vCPUs (AMD EPYC).", "phono3py and FourPhonon, phonon Boltzmann transport with three-phonon scattering and randomly sampled four-phonon processes, after a fit of force constants to given forces (24 atoms, 250 three-phonon q-points): 6.5 min on 16 vCPUs (AMD EPYC).", "Together these used 11 vCPU-hours."]}}